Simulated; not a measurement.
{"formula": "Ca10Al6Ge9", "space_group": "R-3m", "property": "relaxed structure and formation energy", "method": {"name": "r²SCAN", "program": "dft", "known_error": "On alloys and other crystals with few anions or none in our tests, it missed measured formation enthalpies by 0.05 eV per atom and volumes by 1.5% on average. Its competing phases and elements may have used any of our builds. Put on one zero, their energies agreed within 0.13 meV per atom in nine of ten, but about one magnetic run in fifty ended in another state."}, "notes": ["A learned potential took the relaxation's first steps, and DFT finished it. No distortion of lower symmetry was looked for, except any that an order of spins or orbitals brings, so the crystal may be unstable against one.", "The hull is built from a list of measured and predicted phases of these elements, in the same method. Most of those were relaxed by a learned potential and then loosely by DFT, which in a few left the potential's cell as it was.", "A label such as Ca1 counts that element's sites, in the structure's order.", "The formation energy is relative to fcc Ca, fcc Al and diamond Ge.", "Our list of phases has no other structure of this formula, so none was compared."], "caution": "Some of these results are doubtful; see the notes after them.", "structure": {"cell": {"a": 13.879, "c": 21.024}, "sites": [["Ca", "3a", 0, 0, 0], ["Ca", "3b", 0, 0, 0.5], ["Ca", "18f", 0.2917, 0, 0], ["Ca", "18g", 0.2916, 0, 0.5], ["Ca", "18h", 0.098, 0.902, 0.2464], ["Al", "18h", 0.0705, 0.9295, 0.6445], ["Al", "18h", 0.096, 0.904, 0.8733], ["Ge", "18h", 0.1065, 0.8935, 0.0978], ["Ge", "18h", 0.1082, 0.8918, 0.4038], ["Ge", "18h", 0.1344, 0.8656, 0.7558]], "relaxed_in": "r²SCAN", "before_relaxation": {"source": "a calculated one from the Materials Project", "space_group": "R-3m", "cell": {"a": 13.965, "c": 21.153}, "sites": [["Ca", "3a", 0, 0, 0], ["Ca", "3b", 0, 0, 0.5], ["Ca", "18f", 0.2914, 0, 0], ["Ca", "18g", 0.2929, 0, 0.5], ["Ca", "18h", 0.0969, 0.9031, 0.2471], ["Al", "18h", 0.0716, 0.9284, 0.643], ["Al", "18h", 0.0955, 0.9045, 0.8734], ["Ge", "18h", 0.107, 0.893, 0.0976], ["Ge", "18h", 0.1091, 0.8909, 0.4041], ["Ge", "18h", 0.1348, 0.8652, 0.756]]}}, "values": {"formation_energy_eV_per_atom": -0.635, "energy_above_hull_meV_per_atom": 0, "cohesive_energy_eV_per_atom": 3.73, "band_gap_eV": 0.16, "gap_is_direct": false, "least_direct_gap_eV": 0.19, "density_g_per_cm3": 3.46, "volume_Å3_per_atom": 23.38, "magnetic_order": "none", "dimensions_of_bonding": 3, "is_polar": false, "nearest_neighbours_Å": {"Al–Ge": 2.5, "Ca–Ge": 2.89}, "neighbours": {"Ca1": "6 Ge at 3.28 Å and 6 Al at 3.53 Å", "Ca2": "6 Ge at 3.30 Å, 6 Al at 3.48 Å and 6 Ca at 4.05 Å", "Ca3": "6 Ge (4 at 3.04 and 2 at 3.54 Å), 4 Al (2 at 3.50 and 2 at 3.55 Å) and 2 Ca at 3.64 Å", "Ca4": "6 Ge (2 at 3.00, 2 at 3.16 and 2 at 3.41 Å), 7 Ca (2 at 3.40, 2 at 3.64 and 3 at 4.05 Å) and 2 Al at 3.46 Å", "Ca5": "5 Ge at 2.89 to 3.32 Å, 4 Al (2 at 3.11 and 2 at 3.43 Å) and 2 Ca at 3.40 Å", "Al1": "3 Ge (2 at 2.50 and 1 at 2.80 Å), 2 Al at 2.93 Å and 5 Ca (2 at 3.11, 1 at 3.48 and 2 at 3.50 Å)", "Al2": "4 Ge (2 at 2.52, 1 at 2.60 and 1 at 2.64 Å) and 7 Ca at 3.43 to 3.55 Å", "Ge1": "2 Al at 2.52 Å (105° apart) and 6 Ca at 3.04 to 3.28 Å", "Ge2": "2 Al at 2.50 Å (72° apart) and 7 Ca at 3.00 to 3.54 Å", "Ge3": "3 Al (1 at 2.60, 1 at 2.64 and 1 at 2.80 Å) and 6 Ca (2 at 2.89, 2 at 3.04 and 2 at 3.41 Å)"}, "shortest_distances_of_other_pairs_Å": {"Ge–Ge": 3.61}, "lowest_mixture_of_other_formulas": [{"formula": "Ca3Al2Ge3", "space_group": "Pnma", "share_of_atoms": 0.64, "formation_energy_eV_per_atom": -0.628, "structure_is_from": "the Materials Project"}, {"formula": "Ca3Al2Ge2", "space_group": "Immm", "share_of_atoms": 0.28, "formation_energy_eV_per_atom": -0.608, "structure_is_from": "the Materials Project"}, {"formula": "CaGe", "space_group": "Cmcm", "share_of_atoms": 0.08, "formation_energy_eV_per_atom": -0.757, "structure_is_from": "the Materials Project"}], "energy_above_that_mixture_meV_per_atom": -2}, "notes_on_the_results": {"notes": ["With a gap as narrow as this crystal's, r²SCAN can put the wrong valley lowest, as it does in Ge.", "The relaxed crystal is itself among the listed phases, one from the Materials Project, and the Materials Project or the COD lists a sample in its space group.", "No moments survive from a start with parallel spins.", "The band gap is indirect, from a point near k = (0.09, 0.07, 0) to the zone-boundary point k = (0, 0, 1.5). The least direct gap lies at Γ. Here k is in the reciprocal axes of the conventional cell.", "In r²SCAN, a gap as narrow as this crystal's is often half the real one, or less."]}, "run_times": {"relaxation_and_ground_state": ["The learned potential PET-MAD, first guess at the structure, which DFT may not use (50 atoms): 20 s on 4 vCPUs (AMD EPYC).", "r²SCAN single point (50 atoms, 3×3×3 k-mesh, spin-polarised): 1.9 min on 16 vCPUs (AMD EPYC).", "r²SCAN single point, 3 runs (50 atoms): from 27 s (3×3×3 k-mesh, light settings) to 73 s (50 k-points) on 4 vCPUs, summing to 2.5 min.", "r²SCAN relaxation (50 atoms, 3×3×3 k-mesh, 5 steps): 38 s on 16 vCPUs (Intel Xeon).", "r²SCAN single point with band energies, 2 runs (50 atoms, 3×3×3 k-mesh): 26 s (bands at 27 k-points) and 44 s (bands at 19 k-points) on 16 vCPUs.", "r²SCAN single point with band energies (50 atoms, 3×3×3 k-mesh, bands at 18 k-points): 69 s on 4 vCPUs (AMD EPYC).", "Together these used 75 vCPU-minutes."]}}